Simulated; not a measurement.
{"formula": "CsTi(C2O4)2·5H2O", "space_group": "P2_1/m", "property": "dielectric response", "method": {"name": "r²SCAN+U+rVV10 (U = 1.4 eV on Ti) finite displacements for the vibrations and the Born charges, by forces and Berry phases, and HSE06 perturbation theory for the electronic permittivity, at 0 K, in its magnetic order", "program": "dft", "known_error": "In our tests of this method on magnetic insulators in which HSE06 gave a value, most of them with a U, the electronic permittivity was typically 5% from the measured one (12 crystals, whose mean errors reached 10%), and the static one typically 7% (15, many measured at room temperature, whose mean errors reached 21%), but no tested crystal was molecular or hydrogen-bonded or was made of layers or chains."}, "notes": ["Perturbation theory here doesn't take r²SCAN with spin, so the electronic permittivity is HSE06's, on the same structure.", "Harmonic stretches of bonds to H lie several per cent above the real ones.", "Any group that turns in the real crystal, and would add to the static permittivity, is held here in one orientation.", "The indices and the reflectance, at normal incidence, hold well below the gap and above the vibrations, and the polarisability is by Clausius and Mossotti's relation. A single permittivity is a mean over directions, and the single index and the reflectance follow from the mean electronic permittivity. The principal indices are listed lowest first, and the birefringence is their spread.", "Tensors have x along a and y in the plane of a and b, and a Born tensor is that of the atom at its site's listed position, with a row for each direction of the field. An element's sites are numbered in the structure's order.", "The listed frequencies are harmonic, at Γ and transverse, with each degenerate set given once. Stability away from Γ wasn't calculated.", "The remaining notes are on the crystal's structure and ground state.", "r²SCAN+U+rVV10 can choose the wrong magnetic order, or give one to a crystal that really has none.", "A U can give moments to a compound with one d electron that really has none, as it does the metal SrVO₃, and VO₂, whose ions really pair."], "caution": "The crystal's structure or ground state is in some doubt; see the notes after the results.", "values": {"static_permittivity": 5.41, "electronic_permittivity": 2.6, "ionic_permittivity": 2.82, "refractive_index": 1.61, "principal_refractive_indices": [1.481, 1.596, 1.746], "birefringence": 0.265, "reflectance_below_the_gap": 0.055, "electronic_polarisability_Å3_per_formula_unit": 23.3, "static_permittivity_tensor": [[4.26, 0, -0.15], [0, 7.02, 0], [-0.15, 0, 4.95]], "electronic_permittivity_tensor": [[2.23, 0, -0.11], [0, 3.05, 0], [-0.11, 0, 2.51]], "born_charges_e": [{"site": "Cs", "mean": 1.37, "tensor": [[1.34, 0, -0.1], [0, 1.38, 0], [-0.13, 0, 1.38]]}, {"site": "Ti", "mean": 3.25, "tensor": [[2.9, 0, -0.06], [0, 3.67, 0], [-0.06, 0, 3.17]]}, {"site": "H1", "mean": 0.69, "tensor": [[0.5, -0.46, -0.04], [-0.39, 1.2, 0.08], [-0.01, 0.03, 0.37]]}, {"site": "H2", "mean": 0.61, "tensor": [[0.45, 0.05, -0.28], [-0.01, 0.32, 0.19], [-0.27, 0.02, 1.05]]}, {"site": "H3", "mean": 0.51, "tensor": [[0.35, 0.01, 0.1], [0.01, 0.35, -0.18], [0.15, -0.23, 0.81]]}, {"site": "H4", "mean": 0.74, "tensor": [[0.41, 0.22, 0.07], [0.23, 1.37, 0.41], [0.08, 0.41, 0.44]]}, {"site": "H5", "mean": 0.83, "tensor": [[0.62, 0.41, -0.3], [0.44, 1.04, -0.58], [-0.33, -0.58, 0.84]]}, {"site": "C1", "mean": 1.61, "tensor": [[0.63, 0.12, -0.23], [0.17, 2.75, -1.0], [-0.28, -0.84, 1.43]]}, {"site": "C2", "mean": 1.51, "tensor": [[0.58, 0.07, -0.15], [0, 2.94, 0.34], [-0.21, 0.04, 1.02]]}, {"site": "O1", "mean": -1.26, "tensor": [[-1.34, 0, -0.22], [0, -1.43, 0], [-0.28, 0, -1.01]]}, {"site": "O2", "mean": -1.49, "tensor": [[-1.22, 0, 0.5], [0, -1.49, 0], [0.59, 0, -1.74]]}, {"site": "O3", "mean": -1.29, "tensor": [[-1.22, 0, -0.38], [0, -1.66, 0], [-0.36, 0, -0.98]]}, {"site": "O4", "mean": -1.08, "tensor": [[-0.83, 0.12, 0.05], [0.11, -1.14, -0.06], [0.04, 0.06, -1.28]]}, {"site": "O5", "mean": -1.55, "tensor": [[-0.8, 0.07, 0.28], [0.28, -2.05, -1.28], [0.29, -0.67, -1.78]]}, {"site": "O6", "mean": -1.38, "tensor": [[-0.66, -0.04, 0.24], [0.08, -2.46, 0.2], [0.23, 0.49, -1.02]]}, {"site": "O7", "mean": -1.46, "tensor": [[-0.83, -0.18, 0.25], [-0.36, -2.53, 0.62], [0.26, 0.3, -1.02]]}, {"site": "O8", "mean": -1.32, "tensor": [[-0.65, -0.05, 0.15], [-0.23, -2.03, 0.61], [0.17, -0.03, -1.27]]}], "infrared_active_frequencies_cm-1": [47, 63, 65, 84, 100, 102, 103, 104, 115, 132, 140, 144, 156, 170, 175, 190, 193, 203, 208, 215, 222, 236, 253, 261, 272, 300, 313, 322, 353, 383, 394, 412, 455, 457, 470, 490, 495, 507, 519, 540, 600, 623, 632, 642, 663, 720, 728, 749, 774, 798, 803, 841, 850, 850, 871, 887, 928, 928, 956, 970, 1026, 1333, 1341, 1455, 1461, 1563, 1618, 1619, 1636, 1645, 1658, 1660, 1684, 1746, 3168, 3181, 3204, 3232, 3284, 3290, 3471, 3471, 3618, 3621], "permittivity_that_each_adds": [0.06, 0.3, 0.28, 0.13, 0.04, 0.01, 0.0, 0.01, 0.01, 0.03, 0.0, 0.02, 0.01, 0.01, 0.0, 0.04, 0.03, 0.01, 0.07, 0.0, 0.02, 0.04, 0.13, 0.02, 0.2, 0.06, 0.13, 0.31, 0.0, 0.01, 0.03, 0.01, 0.0, 0.11, 0.06, 0.06, 0.0, 0.02, 0.02, 0.0, 0.01, 0.0, 0.02, 0.0, 0.02, 0.01, 0.02, 0.0, 0.01, 0.01, 0.04, 0.0, 0.0, 0.0, 0.02, 0.04, 0.0, 0.0, 0.01, 0.01, 0.0, 0.0, 0.02, 0.01, 0.0, 0.0, 0.02, 0.0, 0.02, 0.0, 0.02, 0.08, 0.0, 0.0, 0.01, 0.01, 0.02, 0.01, 0.02, 0.0, 0.0, 0.01, 0.0, 0.01], "other_optical_frequencies_cm-1": [42, 45, 64, 74, 83, 86, 91, 105, 118, 122, 124, 138, 139, 142, 155, 159, 169, 170, 180, 194, 203, 208, 217, 223, 228, 249, 259, 274, 296, 301, 343, 356, 381, 385, 423, 466, 495, 496, 504, 509, 524, 524, 541, 602, 625, 629, 631, 667, 720, 728, 739, 766, 804, 807, 841, 853, 854, 876, 882, 929, 931, 959, 969, 1023, 1338, 1347, 1454, 1455, 1566, 1599, 1609, 1624, 1632, 1633, 1656, 1662, 1721, 3163, 3183, 3221, 3223, 3268, 3311, 3472, 3474, 3620, 3620], "highest_polar_longitudinal_frequency_cm-1": 3642}, "structure": {"cell": {"a": 6.222, "b": 11.469, "c": 7.958, "beta": 97.79}, "sites": [["Cs", "2e", 0.0597, 0.25, 0.2168], ["Ti", "2e", 0.3398, 0.25, 0.724], ["H", "4f", 0.0639, 0.678, 0.3724], ["H", "4f", 0.1898, 0.5308, 0.2332], ["H", "4f", 0.2416, 0.5049, 0.428], ["H", "4f", 0.3194, 0.679, 0.0602], ["H", "4f", 0.4649, 0.6817, 0.5553], ["C", "4f", 0.2708, 0.0316, 0.9077], ["C", "4f", 0.3405, 0.5102, 0.7405], ["O", "2e", 0.0191, 0.25, 0.61], ["O", "2e", 0.48, 0.25, 0.5021], ["O", "2e", 0.6447, 0.25, 0.8716], ["O", "4f", 0.1309, 0.5352, 0.341], ["O", "4f", 0.243, 0.5399, 0.0208], ["O", "4f", 0.248, 0.1407, 0.9168], ["O", "4f", 0.3622, 0.6155, 0.7142], ["O", "4f", 0.3708, 0.0729, 0.6404]], "relaxed_in": "r²SCAN+U+rVV10 (U = 1.4 eV on Ti)", "starting_structure": "a measured one from the Crystallography Open Database"}, "ground_state": {"method": "r²SCAN+U+rVV10", "program": "dft", "energy_above_hull_meV_per_atom": 39, "magnetic_order": "ferromagnetic", "kind_of_order_is_decided_in_this_method": false}, "notes_on_the_results": {"notes": ["Light that passes straight through the layers has indices of 1.591 and 1.746, which differ by 0.154.", "For a field straight across the layers the static permittivity is 4.23. Of the 2.82 that the ions add to the mean permittivity, 0.31 comes from the vibration at 322 cm⁻¹ (kinetic energy 56% O and 38% Ti), 0.30 from that at 63 cm⁻¹ (61% Cs and 29% O) and 0.28 from that at 65 cm⁻¹ (54% Cs and 32% O). The polar vibrations' mean frequency, weighted by what each adds and taken over inverse squares, is 122 cm⁻¹. That leaves out those under 63 cm⁻¹, which together add only 0.06.", "The lowest optical vibration's kinetic energy is 76% Cs and 18% O, and the highest one's 94% H.", "The structure's symmetry forbids piezoelectricity.", "For comparison, the crystal was relaxed again and calculated wholly in PBEsol, with a U of 4 eV on Ti, without dispersion forces. Its volume there is 5.5% larger. Its gap on the k-mesh is then 2.79 eV. That gives a mean electronic permittivity of 2.68 and a static one of 5.60, with the lowest vibration at 39 cm⁻¹. That relaxation, and any run in PBEsol with phonons or Berry phases, count in this record's times, but not in its values.", "The remaining notes are on the crystal's structure and ground state.", "Its volume ends 6% smaller than in the measured structure from which it began. The calculation leaves out thermal and zero-point expansion.", "The magnetic order is undecided, since the lowest states are too close to rank with confidence.", "The gap depends on the order: in r²SCAN+U+rVV10 and on the same k-points, another state, with opposed spins and no net moment, has a gap that is 0.08 eV wider."]}, "run_times": {"this_property": ["r²SCAN+U+rVV10 finite-difference Γ-point phonons with their ground state (58 atoms, 36 k-points, spin-polarised): 68 min on 16 vCPUs (Intel Xeon).", "r²SCAN+U+rVV10 single point with Berry-phase polarisation, 93 runs (58 atoms, 60 k-points, spin-polarised): 36 s to 5.7 min each on 16 vCPUs (Intel Xeon), summing to 2.6 h.", "HSE06 single point (58 atoms, 12 k-points, spin-polarised): 5.8 min on 16 vCPUs (Intel Xeon).", "HSE06 DFPT permittivity and Born charges with their ground state (58 atoms, 12 k-points, further k-points of its own for the field's response, spin-polarised): 11 min on 32 vCPUs (Intel Xeon).", "PBEsol+U single point, 2 runs (58 atoms, 16 k-points, spin-polarised): 14 to 17 s each on 16 vCPUs (Intel Xeon).", "PBEsol+U search for the lowest filling of the orbitals (58 atoms, 6 k-points, spin-polarised, light settings): 4.2 min on 4 vCPUs (Intel Xeon).", "PBEsol+U relaxation, 3 runs (58 atoms, spin-polarised): from 50 s (18 k-points, 8 steps) to 52 s (72 k-points, 2 steps) on 16 vCPUs (Intel Xeon), summing to 2.6 min.", "PBEsol+U single point with band energies, 3 runs (58 atoms, 72 k-points, spin-polarised): from 44 s (bands at 10 k-points) to 65 s (bands at 63 k-points) on 16 vCPUs (Intel Xeon), summing to 2.9 min.", "PBEsol+U DFPT Γ-point phonons, permittivity and Born charges with their ground state (58 atoms, 36 k-points, further k-points of its own for the field's response, spin-polarised): 18 min on 16 vCPUs (Intel Xeon).", "Together these used 75 vCPU-hours."]}}